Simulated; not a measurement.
{"formula": "Rb2NpCl6", "space_group": "Fm-3m", "property": "refractive index and optical absorption", "method": {"name": "r²SCAN+rVV10 by independent particles, moved to HSE06's gap, without excitons, local fields, phonons or spin–orbit coupling", "program": "dft", "known_error": "We have no test on magnets, and in our tests on 54 other crystals with direct gaps over 1.2 eV, it missed the refractive index measured below the gap by 3% on average."}, "notes": ["Spin–orbit coupling, which is left out, splits a partly filled f shell, and may change the gap and this spectrum markedly.", "The onsets share the error of HSE06's gap. We have no test on such magnets, and in our tests on four magnetic dioxides of actinides HSE06 missed the measured gap by 0.3 eV on average.", "The remaining notes are on the crystal's structure and ground state.", "A partly filled 5f shell has several states in r²SCAN, and a calculation can end in one that is up to 0.1 eV per atom above the lowest, with another gap and another ranking of the magnetic orders.", "The ground state's moments on neptunium are the spins alone, without the orbital moments that spin–orbit coupling brings. The real moments on neptunium, and their order, may be quite different, or they may vanish.", "r²SCAN puts the filled 5f levels of neptunium too high and the empty ones too low, so the real gap may be much wider than r²SCAN's, as it was by 1.5 to 2 eV in our tests of three dioxides.", "With spin–orbit coupling a gap in r²SCAN+rVV10 is usually too narrow, so it needn't be nearer the real one than the gap without.", "r²SCAN+rVV10 can choose the wrong magnetic order, or give one to a crystal that really has none."], "caution": "Some of these results are doubtful; see the notes after them.", "values": {"refractive_index_at_long_wavelengths": 1.71, "electronic_permittivity": 2.92, "refractive_index_at_589_nm": 1.74, "abbe_number": 38, "onset_of_direct_absorption_at_1_per_μm_eV": 3.79, "onset_above_band_gap_eV": 0.2, "onset_of_direct_absorption_at_10_per_μm_eV": 5.43, "direct_absorption_at_589_nm_per_μm": 0, "efficiency_of_an_ideal_solar_cell_0.5_μm_thick_by_direct_absorption_percent": 0.3}, "structure": {"cell": {"a": 10.274}, "sites": [["Rb", "8c", 0.25, 0.25, 0.25], ["Np", "4a", 0, 0, 0], ["Cl", "24e", 0.2525, 0, 0]], "relaxed_in": "r²SCAN+rVV10", "starting_structure": "a calculated one, made by putting other elements into a structure from the Materials Project or the Crystallography Open Database and relaxing it with the learned potential PET-OMat"}, "ground_state": {"method": "r²SCAN+rVV10", "program": "dft", "energy_above_hull_meV_per_atom": 6, "magnetic_order": "ferromagnetic", "kind_of_order_is_decided_in_this_method": false}, "notes_on_the_results": {"notes": ["Every transition is moved up by 1.83 eV, which makes the least direct gap 3.59 eV, as in HSE06. That is also its band gap.", "The transition across r²SCAN+rVV10's least direct gap, at L, is forbidden or nearly so: its Kane energy 2|p|²/m is under 0.01 eV. The first transition at that point whose mean Kane energy is 1 eV or more lies 2.98 eV higher.", "Up to 11 eV, the mean ε₂, smoothed by 0.1 eV, has peaks of 0.12 at 3.9 eV, 3.2 at 6.7 eV and 2.9 at 8.9 eV.", "The shift exceeds the gap that it corrects, so the strength of the absorption near the edge is uncertain. Where that absorption is strong, the index is uncertain too, even at long wavelengths. In a magnet one shift for all transitions is crude, and those within an ion's own shell, which colour many such crystals, are missing. With Np, spin–orbit coupling could lower the edge by anything from almost nothing to about 1.2 eV, and no value from this spectrum is corrected for that. If p, d or f levels of Np form a band edge, spin–orbit coupling mixes them, which can brighten a weak or forbidden transition, though not one that parity forbids. r²SCAN+rVV10 misplaces the f levels of Np, so the transitions from or to them are unreliable.", "The remaining notes are on the crystal's structure and ground state.", "The crystal lies 6 meV per atom above another structure of this formula, one built by analogy with a form of Rb₂PuCl₆, in space group P6_3mc.", "The magnetic order is undecided, since the lowest states are too close to rank with confidence. The spins lie 7.3 Å or more apart and hardly couple, so they would be paramagnetic at all but the lowest temperatures.", "The gap depends on the order: in r²SCAN+rVV10 and on the same k-points, another state, with opposed spins and no net moment, has a gap that is 0.12 eV wider."]}, "run_times": {"this_property": ["HSE06 single point with band energies, 2 runs (9 atoms, 3×3×3 k-mesh, bands at 3 k-points, spin-polarised): 32 to 53 s each on 16 vCPUs.", "PBEsol+U single point, 3 runs (9 atoms, 2×2×2 k-mesh, spin-polarised): 7 to 12 s each on 4 vCPUs (Intel Xeon), summing to 29 s.", "PBEsol+U search for the lowest filling of the orbitals (9 atoms, 2×2×2 k-mesh, spin-polarised, light settings): 49 s on 4 vCPUs (Intel Xeon).", "r²SCAN+rVV10 single point with independent-particle optics, 2 runs (9 atoms, 6×6×6 k-mesh, spin-polarised): 91 s (1 k-point for the optics, 30 empty bands) and 7.5 min (60 empty bands, k·p interpolation between the k-points) on 4 vCPUs (Intel Xeon).", "Together these used 64 vCPU-minutes."]}}